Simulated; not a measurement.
{"material": "monolayer α-In₂Se₃ (octahedral In down) on WSi₂(110)", "family": "contacts to monolayer semiconductors", "design": {"channel": "octa-down-In2Se3", "contact": "WSi2", "face": null}, "system": "monolayer α-In₂Se₃ (octahedral In down) on WSi₂(110)", "channel": "α-In₂Se₃ (octahedral In down)", "contact": "WSi₂", "contact_structure": "C11b", "contact_face": "(110)", "method": "One unstrained sheet on a slab of the contact, relaxed in r²SCAN+rVV10 by our DFT code, with 0.1 eV of Gaussian smearing, from a structure that the learned potential PET-MAD had chosen and relaxed. The Fermi level and the electrostatic potential are from r²SCAN+rVV10 single points in our DFT code. The work of separation is from r²SCAN+rVV10 single points on the whole and its two parts, in our DFT code. The free sheet's HSE06 band edges, from our DFT code, with corrections for spin–orbit coupling and the k-mesh from r²SCAN+rVV10 in VASP 6.6.1 (our patched build), are placed by the electrostatic potential at the sheet's innermost atoms. The values are the cells' weighted mean. The sheet can shift the work function even of this contact's underside, so that is taken from a single point on each bare slab, with the contact's atoms left in place, in r²SCAN+rVV10 in our DFT code. The change in the vacuum level is counted from that bare underside too, so it includes any change that the sheet makes by moving the contact's top atoms.", "check_against_measurements": {"summary": "Against published spectra of 18 monolayers on clean conductors (such as those of Bruix et al.), hole barriers were 0.20 eV off (root mean square, and 0.64 at worst), and the change from one channel to another 0.13 eV off, while three monolayer transistors' electron barriers (Xing et al. and Liu et al.) were 0.16 to 0.63 eV under the calculated ones. The change from one contact to another is much less sure: in those spectra it was 0.23 eV off, no better than predicting no change (0.20), and in devices, mostly of thicker flakes that were calculated as one sheet, it was 0.34 eV off against 0.42, a gain that rests on one laboratory's series, with only 5 of 14 large calculated changes measured at half their size or more. One more measured contact gave no result, as its relaxation didn't settle. A later comparison, with one spectrum each of MoSSe, WSSe, PtTe₂, phosphorene, arsenene and PbI₂ (such as that of Sakano et al.), was worse: their hole barriers were 0.38 eV off (0.73 for phosphorene), and a change of channel 0.41 eV, against 0.73 for predicting none. Beyond those, only the dichalcogenides of Mo and W, PtSe₂, InSe and GaSe were compared. The other properties, the metallic compounds and most of the other contacts weren't.", "properties": {"electron barrier": {"bar": "missed, with an error of 0.23 eV in a change of contact in spectra, against 0.20 for predicting no change, though it met the bar in devices and, over all the spectra, for a change of channel", "least_change_taken_as_resolved": "0.45 eV"}, "hole barrier": {"bar": "missed, with an error of 0.23 eV in a change of contact in spectra, against 0.20 for predicting no change, though it met the bar in devices and, over all the spectra, for a change of channel", "least_change_taken_as_resolved": "0.45 eV"}}, "failed": {"a barrier's change between two contacts, against spectra": "an error in a change of 0.23 eV, against a bar of 0.40 and 0.20 for predicting no change, though it beat that against devices"}}, "limits": "This is an ideal, clean and static contact to an undoped sheet, unlike a metal that is evaporated straight onto one. The free sheet's edges are moved rigidly, which leaves out the contact's screening of the gap and the mixing of their states. Barriers read from transistors can be far lower. Only pure Fe, Co and Ni have spin, and no charge density wave is looked for, though a contact's free top layer can relax into one. A thin slab's work function and the change in its vacuum level swing with its thickness, and the sheet can settle differently on each slab. Here the two slabs' changes are 0.06 eV apart (1.4% of the work function).", "notes": ["its edges are moved with the potential at its middle, so once carriers enter a band that lies on one side, the barriers can be off by about 0.3 eV"], "caution": "Some of these results are doubtful; see the notes after them.", "definitions": "The electron barrier is the sheet's conduction edge less the Fermi level, and the hole barrier the Fermi level less its valence edge. The spacing is between the two facing planes of atoms. The work of separation parts the two without letting either relax.", "free_sheet": {"structure": "α", "lattice_A": [4.028, 4.028], "ionisation_energy_eV": 6.893, "electron_affinity_eV": 5.355}, "values": {"electron_barrier_eV": -0.558, "hole_barrier_eV": 2.096, "work_function_of_slab_underside_eV": 4.403, "vacuum_level_change_on_adding_sheet_eV": -0.515, "rigid_work_of_separation_J_per_m2": 1.326, "spacing_between_outer_planes_A": 2.468}, "cells": [{"contact_thickness": "4 planes", "contact_strains": [0.0333, 0.0259], "area_A2": 56.2, "weight": 0.5, "values": {"electron_barrier_eV": -0.551, "hole_barrier_eV": 2.089, "work_function_of_slab_underside_eV": 4.437, "vacuum_level_change_on_adding_sheet_eV": -0.545, "rigid_work_of_separation_J_per_m2": 1.305, "spacing_between_outer_planes_A": 2.461}, "largest_force_eV_per_A": 0.021, "structure_from_learned_potential": {"cell_A": [[8.056, 0.0, 0.0], [-4.028, 6.976, 0.0], [0.0, 0.0, 30.122]], "symbols": ["Se", "In", "Se", "In", "Se", "Se", "In", "Se", "In", "Se", "Se", "In", "Se", "In", "Se", "Se", "In", "Se", "In", "Se", "W", "W", "W", "Si", "Si", "Si", "Si", "Si", "Si", "W", "W", "W", "Si", "Si", "Si", "Si", "Si", "Si", "W", "W", "W", "Si", "Si", "Si", "Si", "Si", "Si", "W", "W", "W", "Si", "Si", "Si", "Si", "Si", "Si"], "positions_A": [[1.298, 4.59, 23.11], [1.337, 6.921, 21.912], [1.382, 7.007, 19.338], [3.45, 5.775, 17.963], [1.043, 4.726, 16.14], [-0.653, 8.124, 23.122], [-0.704, 10.453, 21.882], [-0.68, 10.411, 19.331], [1.562, 9.353, 17.777], [-0.402, 8.472, 16.183], [5.375, 4.58, 23.102], [5.412, 6.914, 21.911], [5.462, 7.122, 19.361], [7.357, 5.973, 17.705], [5.375, 4.686, 16.445], [3.372, 8.057, 23.12], [3.332, 10.358, 21.857], [3.51, 10.487, 19.312], [5.388, 9.347, 17.429], [3.522, 7.786, 16.196], [-0.032, 0.053, 13.696], [3.996, 2.278, 13.696], [0.054, 4.656, 13.693], [-2.666, 4.624, 13.844], [1.346, 6.968, 13.679], [1.348, 2.316, 13.674], [6.68, 2.392, 13.744], [2.766, 4.677, 13.71], [2.621, -0.041, 13.709], [2.014, 5.814, 11.471], [2.014, 1.163, 11.471], [-2.014, 3.488, 11.471], [3.362, 3.478, 11.506], [-0.666, 5.804, 11.506], [-0.666, 1.153, 11.506], [4.693, 1.173, 11.506], [0.666, 3.498, 11.506], [-3.362, 5.824, 11.506], [0.0, 4.651, 9.292], [0.0, 0.0, 9.292], [4.028, 2.326, 9.292], [1.348, 2.316, 9.236], [5.376, 4.641, 9.236], [1.348, 6.966, 9.236], [2.68, 0.01, 9.236], [6.707, 2.335, 9.236], [2.68, 4.661, 9.236], [-2.014, 3.488, 7.125], [2.014, 5.814, 7.125], [2.014, 1.163, 7.125], [7.39, 1.153, 7.0], [3.362, 3.478, 7.0], [-0.666, 5.804, 7.0], [4.693, 5.824, 7.0], [4.693, 1.173, 7.0], [0.666, 3.498, 7.0]]}, "structure_after_dft": {"cell_A": [[8.056, 0.0, 0.0], [-4.028, 6.976, 0.0], [0.0, 0.0, 30.122]], "symbols": ["Se", "In", "Se", "In", "Se", "Se", "In", "Se", "In", "Se", "Se", "In", "Se", "In", "Se", "Se", "In", "Se", "In", "Se", "W", "W", "W", "Si", "Si", "Si", "Si", "Si", "Si", "W", "W", "W", "Si", "Si", "Si", "Si", "Si", "Si", "W", "W", "W", "Si", "Si", "Si", "Si", "Si", "Si", "W", "W", "W", "Si", "Si", "Si", "Si", "Si", "Si"], "positions_A": [[1.32, 4.591, 23.093], [1.388, 6.937, 21.919], [1.331, 7.021, 19.353], [3.325, 5.764, 17.91], [1.093, 4.739, 16.115], [-0.622, 8.15, 23.106], [-0.677, 10.47, 21.846], [-0.69, 10.383, 19.292], [1.483, 9.322, 17.698], [-0.481, 8.362, 16.145], [5.397, 4.623, 23.053], [5.456, 6.963, 21.863], [5.367, 7.069, 19.315], [7.355, 5.9, 17.766], [5.325, 4.712, 16.369], [3.424, 8.091, 23.113], [3.354, 10.381, 21.826], [3.452, 10.464, 19.272], [5.387, 9.342, 17.436], [3.491, 7.832, 16.195], [-0.032, 0.052, 13.716], [4.007, 2.296, 13.681], [0.022, 4.651, 13.677], [-2.651, 4.602, 13.957], [1.334, 6.978, 13.688], [1.341, 2.326, 13.677], [6.669, 2.402, 13.788], [2.772, 4.684, 13.766], [2.609, -0.038, 13.753], [2.014, 5.814, 11.5], [2.014, 1.163, 11.5], [-2.014, 3.488, 11.5], [3.362, 3.478, 11.525], [-0.666, 5.804, 11.525], [-0.666, 1.153, 11.525], [4.693, 1.173, 11.525], [0.666, 3.498, 11.525], [-3.362, 5.824, 11.525], [0.0, 4.651, 9.283], [0.0, 0.0, 9.283], [4.028, 2.326, 9.283], [1.348, 2.316, 9.254], [5.376, 4.641, 9.254], [1.348, 6.966, 9.254], [2.68, 0.01, 9.254], [6.707, 2.335, 9.254], [2.68, 4.661, 9.254], [-2.014, 3.488, 7.155], [2.014, 5.814, 7.155], [2.014, 1.163, 7.155], [7.39, 1.153, 7.004], [3.362, 3.478, 7.004], [-0.666, 5.804, 7.004], [4.693, 5.824, 7.004], [4.693, 1.173, 7.004], [0.666, 3.498, 7.004]]}}, {"contact_thickness": "5 planes", "contact_strains": [0.0333, 0.0259], "area_A2": 56.2, "weight": 0.5, "values": {"electron_barrier_eV": -0.564, "hole_barrier_eV": 2.102, "work_function_of_slab_underside_eV": 4.369, "vacuum_level_change_on_adding_sheet_eV": -0.485, "rigid_work_of_separation_J_per_m2": 1.348, "spacing_between_outer_planes_A": 2.474}, "largest_force_eV_per_A": 0.028, "structure_from_learned_potential": {"cell_A": [[8.056, 0.0, 0.0], [-4.028, 6.976, 0.0], [0.0, 0.0, 32.379]], "symbols": ["Se", "In", "Se", "In", "Se", "Se", "In", "Se", "In", "Se", "Se", "In", "Se", "In", "Se", "Se", "In", "Se", "In", "Se", "W", "W", "W", "Si", "Si", "Si", "Si", "Si", "Si", "W", "W", "W", "Si", "Si", "Si", "Si", "Si", "Si", "W", "W", "W", "Si", "Si", "Si", "Si", "Si", "Si", "W", "W", "W", "Si", "Si", "Si", "Si", "Si", "Si", "W", "W", "W", "Si", "Si", "Si", "Si", "Si", "Si"], "positions_A": [[3.43, 3.407, 25.368], [3.384, 5.712, 24.111], [3.514, 5.834, 21.562], [5.388, 4.708, 19.655], [3.517, 3.133, 18.446], [1.396, 6.902, 25.362], [1.441, 9.231, 24.164], [1.453, 9.465, 21.616], [3.335, 8.293, 19.969], [1.347, 7.022, 18.703], [7.454, 3.469, 25.379], [7.401, 5.799, 24.143], [7.382, 5.769, 21.591], [9.604, 4.713, 20.036], [7.658, 3.819, 18.429], [5.375, 6.918, 25.371], [5.42, 9.247, 24.17], [5.416, 9.336, 21.595], [7.499, 8.118, 20.24], [5.072, 7.066, 18.38], [0.051, 0.006, 15.935], [3.996, 2.377, 15.939], [-0.03, 4.606, 15.939], [-2.679, 4.64, 15.93], [1.363, 6.946, 16.104], [1.346, 2.318, 15.933], [6.647, 2.287, 15.966], [2.653, 4.721, 16.003], [2.764, 0.027, 15.968], [2.014, 5.814, 13.717], [2.014, 1.163, 13.717], [-2.014, 3.488, 13.717], [3.362, 3.478, 13.757], [-0.666, 5.804, 13.757], [-0.666, 1.153, 13.757], [4.693, 1.173, 13.757], [0.666, 3.498, 13.757], [-3.362, 5.824, 13.757], [0.0, 4.651, 11.51], [0.0, 0.0, 11.51], [4.028, 2.326, 11.51], [1.348, 2.316, 11.497], [5.376, 4.641, 11.497], [1.348, 6.966, 11.497], [2.68, 0.01, 11.497], [6.707, 2.335, 11.497], [2.68, 4.661, 11.497], [-2.014, 3.488, 9.298], [2.014, 5.814, 9.298], [2.014, 1.163, 9.298], [7.39, 1.153, 9.243], [3.362, 3.478, 9.243], [-0.666, 5.804, 9.243], [4.693, 5.824, 9.243], [4.693, 1.173, 9.243], [0.666, 3.498, 9.243], [4.028, 2.326, 7.134], [0.0, 4.651, 7.134], [0.0, 0.0, 7.134], [1.348, 6.966, 7.0], [1.348, 2.316, 7.0], [-2.68, 4.641, 7.0], [2.68, 4.661, 7.0], [2.68, 0.01, 7.0], [6.707, 2.335, 7.0]]}, "structure_after_dft": {"cell_A": [[8.056, 0.0, 0.0], [-4.028, 6.976, 0.0], [0.0, 0.0, 32.379]], "symbols": ["Se", "In", "Se", "In", "Se", "Se", "In", "Se", "In", "Se", "Se", "In", "Se", "In", "Se", "Se", "In", "Se", "In", "Se", "W", "W", "W", "Si", "Si", "Si", "Si", "Si", "Si", "W", "W", "W", "Si", "Si", "Si", "Si", "Si", "Si", "W", "W", "W", "Si", "Si", "Si", "Si", "Si", "Si", "W", "W", "W", "Si", "Si", "Si", "Si", "Si", "Si", "W", "W", "W", "Si", "Si", "Si", "Si", "Si", "Si"], "positions_A": [[3.444, 3.434, 25.364], [3.374, 5.724, 24.081], [3.463, 5.832, 21.528], [5.388, 4.69, 19.697], [3.495, 3.186, 18.447], [1.393, 6.947, 25.312], [1.45, 9.283, 24.115], [1.343, 9.4, 21.566], [3.327, 8.249, 20.006], [1.304, 7.046, 18.618], [7.455, 3.5, 25.354], [7.402, 5.824, 24.102], [7.375, 5.742, 21.549], [9.549, 4.691, 19.966], [7.594, 3.739, 18.408], [5.367, 6.918, 25.345], [5.435, 9.262, 24.164], [5.369, 9.352, 21.597], [7.356, 8.092, 20.15], [5.106, 7.059, 18.377], [0.029, 0.002, 15.926], [3.996, 2.377, 15.956], [-0.026, 4.616, 15.932], [-2.684, 4.642, 15.924], [1.378, 6.926, 16.194], [1.341, 2.319, 15.936], [6.638, 2.297, 15.992], [2.643, 4.731, 16.031], [2.762, 0.041, 16.004], [2.014, 5.814, 13.738], [2.014, 1.163, 13.738], [-2.014, 3.488, 13.738], [3.362, 3.478, 13.775], [-0.666, 5.804, 13.775], [-0.666, 1.153, 13.775], [4.693, 1.173, 13.775], [0.666, 3.498, 13.775], [-3.362, 5.824, 13.775], [0.0, 4.651, 11.517], [0.0, 0.0, 11.517], [4.028, 2.326, 11.517], [1.348, 2.316, 11.513], [5.376, 4.641, 11.513], [1.348, 6.966, 11.513], [2.68, 0.01, 11.513], [6.707, 2.335, 11.513], [2.68, 4.661, 11.513], [-2.014, 3.488, 9.288], [2.014, 5.814, 9.288], [2.014, 1.163, 9.288], [7.39, 1.153, 9.255], [3.362, 3.478, 9.255], [-0.666, 5.804, 9.255], [4.693, 5.824, 9.255], [4.693, 1.173, 9.255], [0.666, 3.498, 9.255], [4.028, 2.326, 7.156], [0.0, 4.651, 7.156], [0.0, 0.0, 7.156], [1.348, 6.966, 7.007], [1.348, 2.316, 7.007], [-2.68, 4.641, 7.007], [2.68, 4.661, 7.007], [2.68, 0.01, 7.007], [6.707, 2.335, 7.007]]}}], "notes_on_the_results": {"notes": ["the sheet is polar, so its ionisation energy and affinity are those of the side that faces the contact; on the free sheet's far side the vacuum level differs from that side's by −1.36 eV, in r²SCAN+rVV10", "in the slab's own method the sheet's conduction edge lies at −0.69 eV from the Fermi level, so with 0.1 eV of smearing electrons enter that band and hold the Fermi level there; the electron barrier uses HSE06's edge with its spin–orbit shift, which lies at +0.13 eV from that one", "a bond in the sheet has changed by over 10%, so the barriers only say where the free sheet's edges would lie"]}, "run_times": ["starting structure from the learned potential PET-MAD, 2 runs (56 to 65 atoms): 60 to 72 s each on 16 vCPUs (AMD EPYC).", "r²SCAN+rVV10 relaxation in our DFT code, 2 runs (56 to 65 atoms): 274 to 285 s each on 16 vCPUs (AMD EPYC).", "r²SCAN+rVV10 single point in our DFT code, 2 runs (56 to 65 atoms): 186 to 214 s each on 16 vCPUs (AMD EPYC).", "r²SCAN+rVV10 single points on the whole and its two parts in our DFT code, 2 runs (56 to 65 atoms): 119 to 149 s each on 16 vCPUs (AMD EPYC).", "single point in r²SCAN+rVV10, in our DFT code, 2 runs (36 to 45 atoms): 43 to 333 s each on 8 vCPUs (AMD EPYC, Intel Xeon)."]}